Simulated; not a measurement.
{"formula": "Mg5Pt4Ag", "space_group": "P4/mmm", "property": "optical response and colour of a metal", "method": {"name": "r²SCAN", "program": "dft", "known_error": "In our tests on 21 metals, its reflectance near 633 nm missed the measured one by 4 percentage points in the median, but by 19 to 28 in copper, TiN and AuAl₂, and in an earlier test by 38 in VN."}, "notes": ["The spectrum is that of independent particles, without local fields or spin–orbit coupling. The free electrons' damping isn't calculated, but taken as 0.1 eV. The transitions between bands are smeared by 0.1 eV, and their lifetimes, which would smooth peaks and dips, are left out.", "A reflectance is a flat surface's at normal incidence, and the colour is that of its mirror reflection in daylight. They and ε are means over polarisations. The film is free-standing and has that mean ε, and the sunlight is AM1.5G. The sphere is far smaller than the wavelength, and a value for a range is a mean over photon energy.", "The lowest plasmon is taken as the first energy at which ε₁ rises through zero with an ε₂ under 2, or under 5 if that zero is sharp. The strongest peak of energy loss can lie far higher. Over 8 eV ε₁ often grazes zero, so the plasmon can be many eV wide, and another zero could have counted. Its energy hasn't been tested against measurement."], "values": {"unscreened_plasma_energy_of_free_electrons_eV": 6.63, "least_unscreened_plasma_energy_over_polarisations_eV": 6.19, "polarisation_of_plasmon_and_onset": "along c", "lowest_plasmon_eV": 15.27, "interband_onset_eV": null, "reflectance_percent": {"450 nm": 63, "550 nm": 67, "633 nm": 70, "650 nm": 70}, "permittivity_at_633_nm": {"ε1": -13, "ε2": 15}, "interband_ε2": {"0.5 eV": 78, "0.75 eV": 35, "1 eV": 25, "1.25 eV": 19, "1.5 eV": 18, "2 eV": 14, "3 eV": 8.1, "5 eV": 4.5}, "plasmonic_quality_−ε1/ε2_at_633_nm": 0.85, "colour_CIELAB": {"L*": 86, "a*": 1, "b*": 4, "C*": 4}, "sunlight_absorbed_by_an_opaque_piece_percent": 26, "daylight_through_a_10_nm_film_percent": 29, "width_of_hyperbolic_range_eV": 0.0, "absorption_of_a_small_sphere_in_water_um2_per_um3": {"400 to 700 nm": 20, "700 to 1350 nm": 3.8}, "mean_interband_ε2_from_800_to_2500_nm": 30}, "structure": {"cell": {"a": 3.012, "c": 17.597}, "sites": [["Mg", "1a", 0, 0, 0], ["Mg", "2g", 0, 0, 0.194], ["Mg", "2g", 0, 0, 0.3866], ["Pt", "2h", 0.5, 0.5, 0.0973], ["Pt", "2h", 0.5, 0.5, 0.2926], ["Ag", "1d", 0.5, 0.5, 0.5]], "relaxed_in": "r²SCAN", "starting_structure": "a calculated one from the Alexandria database"}, "ground_state": {"method": "r²SCAN", "program": "dft", "energy_above_hull_meV_per_atom": 11, "magnetic_order": "none"}, "notes_on_the_results": {"notes": ["The free electrons' plasma energy is 6.63 eV (6.2 across c and 7.4 along c). The plasmon is given for light polarised along c, where the crystal conducts best. That polarisation's ε₁ first rises through zero at 6.97 eV, but with an ε₂ of 2.5 that is too damped to count as a plasmon. With such a loss a zero counts only if its width is under a fifth of its energy, and this one's width is 3.72 eV. The lowest zero that is sharp, or has little loss, is the plasmon at 15.27 eV.", "For light polarised along c, the ε₂ of the transitions between bands is already over 1 at 0.3 eV, the lowest energy that is looked at, so no onset is given. A clear window, in which it stays under 1 just above the plasmon, is looked for only where the plasmon lies under 5 eV.", "At 633 nm, by axis, ε is −11 + 16i across c and −18 + 15i along c. Depending on the polarisation, it reflects 66% across c and 77% along c, a contrast of 11 points.", "The absorption of a small sphere of it in water has no strong, clear peak between 0.5 and 5 eV, but rises to 95 μm² per μm³ by 5 eV. The sphere's plasmon needs ε₁ near −3.5 and a small ε₂.", "From 6.98 eV to 7.53 eV, ε₁ is negative for one polarisation and positive for another. But to count as hyperbolic it has to be larger in size than ε₂ in both, and no such range is 0.05 eV wide. Within that stretch it comes nearest at 7.14 eV, where ε is −0.24 + 2.9i across c and 0.21 + 2.5i along c."]}, "run_times": {"this_property": ["r²SCAN single point with independent-particle optics (10 atoms, 392 k-points, 142 bands, k·p interpolation between the k-points): 2.6 min on 4 vCPUs (AMD EPYC)."]}}